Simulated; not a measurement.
{"formula": "SnB2S4", "space_group": "Cccm", "property": "effective masses", "method": {"name": "r²SCAN without spin–orbit coupling or phonons, as the bare bands' conductivity masses, averaged over each edge's carriers at 300 K", "program": "The DFT code and BoltzTraP2 26.3.1", "known_error": "In our tests against HSE06 with spin–orbit coupling, r²SCAN's mean masses were 8% off for the electrons of 12 semiconductors and 13% off for the holes of nine, which were mostly too light."}, "notes": ["A carrier's mass is the harmonic mean over directions.", "The distance to the next band is the least at one k-point, among the states within 0.1 eV of the edge.", "Spin–orbit coupling on its heavy atoms can change the masses markedly.", "Coordinates of k are in the reciprocal axes of the conventional cell.", "The remaining notes are on the crystal's structure and ground state.", "The gap in r²SCAN is typically 20 to 30% too narrow, by our tests."], "structure": {"cell": {"a": 5.167, "b": 10.068, "c": 10.076}, "sites": [["Sn", "4a", 0, 0, 0.25], ["B", "8l", 0.0004, 0.2542, 0], ["S", "8k", 0.25, 0.25, 0.1428], ["S", "8l", 0.2439, 0.8923, 0]], "relaxed_in": "r²SCAN", "starting_structure": "a calculated one, made by putting other elements into a structure from the Materials Project or the Crystallography Open Database and relaxing it with the learned potential PET-OMat"}, "values": {"electron_mass_mₑ": 0.88, "electron_masses_by_direction_mₑ": {"along c": 0.62, "along a": 0.9, "along b": 1.4}, "electron_density_of_states_mass_mₑ": 1.4, "effective_density_of_conduction_states_at_300_K_per_cm3": 4.1e+19, "conduction_bottom_at": "near k = (0.23, 1, 0)", "distance_to_the_next_conduction_band_eV": 0.18, "hole_mass_mₑ": 0.68, "hole_masses_by_direction_mₑ": {"along c": 0.46, "along a": 0.51, "along b": 3.2}, "hole_density_of_states_mass_mₑ": 2.2, "effective_density_of_valence_states_at_300_K_per_cm3": 7.9e+19, "valence_top_at": "near k = (0.39, 0.17, 0)", "distance_to_the_next_valence_band_eV": 0.7}, "ground_state": {"method": "r²SCAN", "program": "dft", "energy_above_hull_meV_per_atom": 47, "magnetic_order": "none"}, "notes_on_the_results": {"notes": ["The remaining notes are on the crystal's structure and ground state.", "Another structure of this formula, one built by analogy with a form of SrB₂S₄, in space group P2_1/c, lies 27 meV per atom below the crystal."]}, "run_times": {"this_property": ["r²SCAN single point with band energies, 2 runs (14 atoms, 48 k-points): 8 s (bands at 2 k-points) and 14 s (bands at 50 k-points) on 4 vCPUs (AMD EPYC).", "r²SCAN single point with band energies, 5 runs (14 atoms, 48 k-points): from 7 s (bands at 191 k-points) to 20 s (bands at 320 k-points) on 16 vCPUs (AMD EPYC), summing to 69 s.", "BoltzTraP2, band interpolation and Boltzmann transport (14 atoms, 3 bands, 705 irreducible k-points): 16 s on 4 vCPUs (AMD EPYC).", "Together these used 21 vCPU-minutes."]}}